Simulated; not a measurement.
{"formula": "LiCuP2O6", "space_group": "C2/c", "property": "Bader charges", "method": {"name": "r²SCAN, with Bader's analysis of the density", "program": "our DFT code", "known_error": "In our tests on over 100 crystals, our DFT code's and VASP's mean charges of an element differed by 0.01 e in the median, and by about 0.3 e at most, in perchlorates, where our DFT code's match a calculation with all the electrons."}, "notes": ["Sites are numbered by element in the order of the structure's list, and are given only where an element's atoms differ by 0.05 e or more.", "A Bader charge is not an oxidation state: in a salt it's usually smaller, and in an alloy it also counts how the atoms share the space.", "Our own script averages the atoms' charges, and gives any maximum of the density on a bond between two like atoms of a non-metal or metalloid to those atoms.", "The remaining notes are on the crystal's structure and ground state.", "r²SCAN binds monovalent Cu in oxides too weakly against divalent Cu and the metal, by about 0.1 eV for each Cu atom in our test against measurement. So it makes Cu₂O unstable against CuO and Cu, though the real one is stable.", "r²SCAN puts Cu's and Ag's filled d levels too high, so such a compound's gap is typically 0.8 to 1.5 eV too narrow, and can close."], "caution": "The crystal's structure or ground state is in some doubt; see the notes after the results.", "structure": {"cell": {"a": 10.274, "b": 10.638, "c": 4.702, "beta": 111.28}, "sites": [["Li", "4e", 0, 0.2301, 0.25], ["Cu", "4e", 0, 0.9023, 0.25], ["P", "8f", 0.2134, 0.4143, 0.7431], ["O", "8f", 0.1213, 0.3081, 0.6009], ["O", "8f", 0.1304, 0.1061, 0.1516], ["O", "8f", 0.1748, 0.4646, 0.0228]], "relaxed_in": "r²SCAN", "starting_structure": "a calculated one from the Materials Project"}, "values": {"mean_charges_e": {"Li": 0.91, "Cu": 0.74, "P": 3.87, "O": -1.57}, "charges_of_unlike_sites_e": {"O1": -1.56, "O2": -1.53, "O3": -1.61}, "mean_basin_volumes_Å3": {"Li": 3.1, "Cu": 14.3, "P": 2.9, "O": 16.1}}, "ground_state": {"method": "r²SCAN", "program": "our DFT code", "energy_above_hull_meV_per_atom": 69, "magnetic_order": "none"}, "notes_on_the_results": {"notes": ["The remaining notes are on the crystal's structure and ground state.", "Learned potentials relaxed some other structures of this formula and put them higher, and DFT didn't calculate them, so one may still be lower."]}, "run_times": {"this_property": ["Our DFT code, r²SCAN single point with Bader charges (20 atoms, 168 k-points): 20 s on 16 vCPUs (Intel Xeon)."]}}